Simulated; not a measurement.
{"formula": "MoPd2Ag", "space_group": "P4/mmm", "property": "plasma frequency and Fermi velocity", "method": {"name": "r²SCAN", "program": "The DFT code and BoltzTraP2 26.3.1", "known_error": "In our tests on 28 metals, its plasma frequencies missed the measured ones by 13% in the median and were mostly too high, most of all in the magnets Fe and FeSn, at 1.7 and 2.6 times the measured."}, "notes": ["BoltzTraP2 interpolated the bands from 300 irreducible k-points. The sums over the Fermi surface are at 300 K, without spin–orbit coupling. The plasma frequency is Drude's, unscreened. All electrons are taken to have one mean free path λ, which isn't calculated. Correlations that make electrons heavier are left out."], "values": {"plasma_frequency_eV": 6.15, "rms_fermi_velocity_1e5_m_per_s": 6.4, "resistivity_times_mean_free_path_1e-16_ohm_m2": 9.32, "lowest_plasma_frequency_eV": 5.2, "highest_plasma_frequency_eV": 6.58, "resistivity_times_mean_free_path_along_best_axis_1e-16_ohm_m2": 8.45, "resistivity_times_mean_free_path_along_worst_axis_1e-16_ohm_m2": 11.7}, "structure": {"cell": {"a": 2.778, "c": 8.021}, "sites": [["Mo", "1a", 0, 0, 0], ["Pd", "2h", 0.5, 0.5, 0.2372], ["Ag", "1b", 0, 0, 0.5]], "relaxed_in": "r²SCAN", "starting_structure": "a calculated one from the Alexandria database"}, "ground_state": {"method": "r²SCAN", "program": "dft", "energy_above_hull_meV_per_atom": 25, "magnetic_order": "none"}, "notes_on_the_results": {"notes": ["The plasma frequency is 6.58 eV in the ab plane and 5.20 along c, with a root mean square of 6.15. On their own k-mesh, these sums have 0.55 states per eV and atom at the Fermi level.", "The resistivity times λ is 8.45 × 10⁻¹⁶ Ω m² in the ab plane and 11.7 along c, with a harmonic mean of 9.32."]}, "run_times": {"this_property": ["r²SCAN single point with band energies, 3 runs (4 atoms, 726 k-points): from 11 s (bands at 126 k-points) to 14 s (bands at 320 k-points) on 4 vCPUs (AMD EPYC), summing to 36 s.", "BoltzTraP2, band interpolation and Boltzmann transport, 2 runs (4 atoms, 8 bands): 15 s (300 irreducible k-points) and 16 s (126 irreducible k-points) on 4 vCPUs (Intel Xeon).", "Together these used 4.5 vCPU-minutes."]}}